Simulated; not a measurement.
{"formula": "Rb3TlI4", "space_group": "I4/mmm", "property": "refractive index and optical absorption", "method": {"name": "r²SCAN with spin–orbit coupling, by independent particles, with the shift that would give HSE06's gap without the coupling, and without excitons, local fields or phonons", "program": "dft", "known_error": "In our tests it missed 15 measured gaps of compounds of Tl, Pb or Bi by 0.4 eV on average, mostly too low, and eight refractive indices were 4% too high."}, "notes": ["Each transition is smeared by 0.1 eV, which limits how well an onset is placed.", "In our tests on five halides of Tl or Pb, HSE06's gap with the coupling was 0.4 to 1.0 eV narrower than the measured one.", "The remaining notes are on the crystal's structure and ground state.", "Without spin–orbit coupling, the gap in r²SCAN+rVV10 of a halide of Tl or Pb is typically about 10% too narrow.", "With spin–orbit coupling a gap in r²SCAN+rVV10 is usually too narrow, so it needn't be nearer the real one than the gap without."], "values": {"refractive_index_at_long_wavelengths": 1.88, "electronic_permittivity": 3.52, "refractive_index_at_589_nm": 1.96, "refractive_index_at_589_nm_by_polarisation": {"across c": 1.98, "along c": 1.94}, "birefringence_at_long_wavelengths": 0.015, "birefringence_at_589_nm": 0.035, "abbe_number": 12, "onset_of_direct_absorption_at_1_per_μm_eV": 3.19, "onset_above_band_gap_eV": 0.0, "onset_of_direct_absorption_at_10_per_μm_eV": 3.77, "direct_absorption_at_589_nm_per_μm": 0, "efficiency_of_an_ideal_solar_cell_0.5_μm_thick_by_direct_absorption_percent": 2.9}, "structure": {"cell": {"a": 7.21, "c": 14.431}, "sites": [["Rb", "2a", 0, 0, 0], ["Rb", "4d", 0, 0.5, 0.25], ["Tl", "2b", 0, 0, 0.5], ["I", "4c", 0, 0.5, 0], ["I", "4e", 0, 0, 0.256]], "relaxed_in": "r²SCAN+rVV10", "starting_structure": "a calculated one from the Alexandria database"}, "ground_state": {"method": "r²SCAN+rVV10", "program": "dft", "energy_above_hull_meV_per_atom": 9, "magnetic_order": "none"}, "notes_on_the_results": {"notes": ["Every transition is moved up by 0.32 eV, which without the coupling would make the least direct gap 3.82 eV, as in HSE06. The coupling narrows r²SCAN's least direct gap by 0.63 eV, to 2.87 eV, which the shift makes 3.19 eV. It narrows r²SCAN's band gap by 0.62 eV, and the same change turns the 3.81 eV in HSE06 into 3.19 eV.", "Some polarisation reaches 1 per μm at 3.19 eV, and at 3.43 eV all of them do, a spread of 0.24 eV. By axis, it is first reached at 3.19 eV across c and 3.43 eV along c.", "Up to 10 eV, the mean ε₂, smoothed by 0.1 eV, has peaks of 2.6 at 4.0 eV and 4.0 at 7.7 eV.", "Sunlight (AM1.5G) offers 1.1 mA/cm² above the band gap of 3.19 eV, of which a film 500 nm thick on a mirror, with no reflection at its front, absorbs 1.1. With only the radiative loss of a perfect absorber with that gap, a film's efficiency would be 2.9%.", "Without the coupling, by the same functional and shift, absorption would reach 1 per μm at 3.82 eV, which is 0.01 eV above its band gap of 3.81 eV; the spread between polarisations would be 0.69 eV; the index at 589 nm would be 1.92; the Abbe number would be 16.4; a film's efficiency would be 0.2%."]}, "run_times": {"this_property": ["r²SCAN single point, 2 runs (8 atoms): 7 s (32 k-points) and 16 s (5×5×5 k-mesh) on 4 vCPUs (Intel Xeon).", "r²SCAN single point with band energies, 3 runs (8 atoms, 32 k-points): from 9 s (bands at 6 k-points) to 22 s (bands at 42 k-points) on 4 vCPUs (Intel Xeon), summing to 47 s.", "HSE06 single point with band energies (8 atoms, 16 k-points, bands at 2 k-points): 8 s on 16 vCPUs (AMD EPYC).", "r²SCAN+SOC single point with band energies (8 atoms, 32 k-points, with a search for the band edges over many further k-points): 30 s on 16 vCPUs (Intel Xeon).", "r²SCAN+SOC single point with independent-particle optics (8 atoms, 75 k-points, 4,800-point k-mesh for the optics, 232 bands): 7.6 min on 16 vCPUs (AMD EPYC).", "r²SCAN single point with independent-particle optics (8 atoms, 75 k-points, 4,800-point k-mesh for the optics, 116 bands): 49 s on 16 vCPUs (AMD EPYC).", "r²SCAN single point with independent-particle optics (8 atoms, 75 k-points, 116 bands, k·p interpolation between the k-points): 60 s on 4 vCPUs (Intel Xeon).", "Together these used 2.5 vCPU-hours."]}}